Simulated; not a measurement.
{"formula": "BaF", "space_group": "I-43m", "property": "magnetic ground state among collinear orders", "method": {"name": "r²SCAN", "program": "dft", "known_error": "On oxides and halides that come out as metals without a U in our tests, it told rightly whether a magnet has a net moment or is an antiferromagnet in 25 of 44, and gave moments to 32 of 38 that have no magnetic order. Its competing phases and elements may have used any of our builds. Put on one zero, their energies agreed within 0.13 meV per atom in nine of ten, but about one magnetic run in fifty ended in another state."}, "notes": ["The moments are spins alone, and a site's is that within a sphere whose radius is about 0.4 of its atom's shortest bond.", "Without a U, r²SCAN can turn an insulating oxide or halide with moments into a metal.", "r²SCAN can give a metal moments that are too large, or that the real one lacks, and can choose the wrong order."], "caution": "Some of these results are doubtful; see the notes after them.", "values": {"magnetic_order": "antiferromagnetic", "kind_of_order_is_decided_in_this_method": true, "net_moment_μB_per_formula_unit": 0.0, "site_moments_μB": {"Ba": [0.01, -0.01, 0.0], "F": [0.01, -0.01, 0.0]}, "list_of_orders": [{"order": "the ground state's order (spins opposed in all of the Ba–F pairs at 2.61 Å, none at 2.65 Å, all of the F–F pairs at 3.06 Å and all of the Ba–Ba pairs at 4.25 Å)", "energy_meV_per_magnetic_atom": -22}, {"order": "spins opposed in all of the Ba–Ba pairs at 4.25 Å", "energy_meV_per_magnetic_atom": -15.1}, {"order": "spins opposed in all of the Ba–F pairs at 2.61 Å, none at 2.65 Å, none of the F–F pairs at 3.06 Å and none of the Ba–Ba pairs at 4.25 Å", "energy_meV_per_magnetic_atom": -4.9}, {"order": "parallel spins", "energy_meV_per_magnetic_atom": 0}]}, "structure": {"cell": {"a": 8.186}, "sites": [["Ba", "8c", 0.1836, 0.1836, 0.1836], ["F", "8c", 0.3679, 0.3679, 0.3679]], "relaxed_in": "r²SCAN", "starting_structure": "a calculated one from the Alexandria database"}, "ground_state": {"method": "r²SCAN", "program": "dft", "energy_above_hull_meV_per_atom": null}, "notes_on_the_results": {"notes": ["By their coarse meshes of k-points, the list's energies can be several meV off.", "Spins are opposed in all of the Ba–F pairs at 2.61 Å and in none at 2.65 Å. Each spin is spread over several atoms or lies between them. The spin density's absolute value adds up to 0.38 μB per formula unit, and the moments within atomic spheres, without their signs, to 0.01. The state that counts as parallel spins has a net moment of 0.49 μB per formula unit.", "This is the lowest state found from 13 collinear starts. The list's distances and energies, per magnetic atom, are from rougher runs with fewer k-points, on the structure relaxed from parallel spins. With the two compared states relaxed and with the full k-points, this state lies 22 meV per magnetic atom below parallel spins. Most of the moment lies outside the spheres of the atoms that count as magnetic, so these energies aren't couplings between those atoms' spins. The list leaves out the starts that lost their opposed spins, or that were compared only on other k-points. The atoms that count as magnetic here are half of the Ba and half of the F.", "In its magnetic order, a distortion strains the crystal by up to 0.9% and shifts atoms by up to 0.06 Å, which is averaged out in the structure that is given."]}}